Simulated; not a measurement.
{"formula": "Sr4ZnFe3O12", "space_group": "Im-3m", "property": "magnetic moments under pressure", "method": {"name": "r²SCAN+U (U = 2.5 eV on Fe), from cells of slightly less and more volume with the shape and atoms relaxed, at 0 K", "program": "dft", "known_error": "In our tests of r²SCAN on three strongly magnetic metals, the net moment's fall with pressure was within 12% of the measured one in two of them, but three times too small in YFe₂, and in 29 crystals whose d ln m/d ln V was 1 or more, another meta-GGA found no magnetic order in half, and typically differed by a factor of two in the rest."}, "notes": ["The remaining notes are on the crystal's structure and ground state.", "r²SCAN+U can choose the wrong magnetic order, or give one to a crystal that really has none."], "caution": "The crystal's structure or ground state is in some doubt; see the notes after the results.", "values": {"log_moment_slope_with_log_volume": 0.57, "hydrostatic_bulk_modulus_GPa": 146}, "structure": {"cell": {"a": 7.712}, "sites": [["Sr", "8c", 0.25, 0.25, 0.25], ["Zn", "2a", 0, 0, 0], ["Fe", "6b", 0, 0.5, 0.5], ["O", "12d", 0.25, 0, 0.5], ["O", "12e", 0.2631, 0, 0]], "relaxed_in": "r²SCAN+U (U = 2.5 eV on Fe)", "starting_structure": "a calculated one from the Alexandria database"}, "ground_state": {"method": "r²SCAN+U", "program": "dft", "energy_above_hull_meV_per_atom": 31, "magnetic_order": "ferromagnetic"}, "notes_on_the_results": {"notes": ["With 2% less and more volume (steps of 0.02 in ln V), and the shape and atoms relaxed, in the same magnetic order, the pressure changes by +3.01 and −2.84 GPa, which is a bulk modulus of 146 GPa.", "The integral of the spin density's size, which is 0.63 μB per atom, changes by −1.26% when squeezed and by +1.01% when stretched, so d ln m/d ln V is 0.57. The net moment changes by −0.164 and +0.080 μB per formula unit.", "The remaining notes are on the crystal's structure and ground state.", "The crystal comes out as a metal with its U, which suits insulators: a U favours moments, and an order of charges or orbitals that would open a gap can be missed."]}, "run_times": {"this_property": ["r²SCAN+U relaxation in a fixed cell, 3 runs (20 atoms, 8×8×8 k-mesh, spin-polarised, 3 steps): 13 to 24 s each on 16 vCPUs (AMD EPYC), summing to 52 s."]}}